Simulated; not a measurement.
{"formula": "MnAs", "space_group": "P6_3/mmc", "property": "relaxed structure and ground state", "method": {"name": "r²SCAN0", "program": "dft", "in_general": "The crystal is relaxed with density functional theory in a plane-wave PAW code, using r²SCAN0, a hybrid of r²SCAN with a quarter of exact exchange, with spin. DFT starts from a learned potential's guess (PET-MAD or PET-OMat) where that lies near the starting structure, and from the starting structure too where the guess goes far. A few collinear magnetic orders are tried wherever a moment survives, and the relaxation keeps the starting symmetry unless such an order lowers it. All this is at 0 K, for perfectly ordered crystals, without zero-point energy, spin–orbit coupling, a Hubbard U or long-range dispersion forces. Here r²SCAN relaxes each crystal first and searches its magnetic orders. r²SCAN0 then relaxes it again on a coarser k-mesh, and its energy is corrected to the usual mesh by the change that r²SCAN shows between the two. In HSE06, where we tested it, that leaves an error of about 2 meV per atom in an insulator, and up to 20 in a metal. Where both functionals give a crystal no moments and a gap of over 0.15 eV, and r²SCAN shows that the coarser mesh displaces its structure, that is corrected in the same way.", "caveats": ["In a magnetic alloy or element, r²SCAN0 has several states of the d orbitals, and one of lower symmetry may lie below this one. In our tests in HSE06 one did in four of eight such metals, by 0.04 to 0.21 eV per atom. Opposed spins can themselves lower the symmetry and reach such a state, so the difference between the two orders may be off by as much.", "It is sometimes given in P6₃mc, a subgroup of this structure's P6₃/mmc."]}, "notes": ["In a magnetic alloy or element, r²SCAN0 has several states of the d orbitals, and one of lower symmetry may lie below this one. In our tests in HSE06 one did in four of eight such metals, by 0.04 to 0.21 eV per atom. Opposed spins can themselves lower the symmetry and reach such a state, so the difference between the two orders may be off by as much.", "r²SCAN0 began from r²SCAN's result, and ran on a coarser k-mesh. Its energy is corrected to the usual mesh by the change that r²SCAN shows between the two, which in a metal leaves it uncertain by 5 to 20 meV per atom."], "structure": {"cell": {"a": 3.815, "c": 5.978}, "sites": [["Mn", "2a", 0, 0, 0], ["As", "2c", "1/3", "2/3", 0.25]], "relaxed_in": "r²SCAN0", "starting_structure": "a measured one from the Crystallography Open Database", "before_relaxation": {"space_group": "P6_3/mmc", "cell": {"a": 3.71, "c": 5.691}, "sites": [["Mn", "2a", 0, 0, 0], ["As", "2c", "1/3", "2/3", 0.25]]}}, "values": {"volume_Å3_per_atom": 18.84, "density_g_per_cm3": 5.72, "formation_energy_eV_per_atom": -0.453, "band_gap_eV": 0.0, "magnetic_order": "ferromagnetic", "net_spin_moment_μB_per_formula_unit": 4.0, "largest_atomic_spin_moment_μB": 4.29}, "measured": ["Measured at an unlisted temperature: a = 3.710 Å and c = 5.691 Å (Wyckoff, Crystal Structures, volume 1, 1963; COD 9008898). That cell is probably in the old kX units, and so may be 0.2% too short. The relaxed volume is 11.1% larger."], "notes_on_the_results": {"notes": ["Relaxed MnAs: space group P6_3/mmc, 4 atoms in the primitive cell, 18.84 Å³ per atom, 5.72 g/cm³", "Neighbours: Mn has 6 As at 2.66 Å and 2 Mn at 2.99 Å [MnAs₆ octahedron]. As has 6 Mn at 2.66 Å.", "Formation energy: −0.453 eV per atom, from antiferromagnetic δ-Mn (space group Im-3m, not its usual form) and grey As (space group R-3m).", "Magnetism: ferromagnetic, with a net moment of 4.00 μB per formula unit (μ₀M = 1.238 T). The moments within atomic spheres, whose radii are about 0.4 of each atom's shortest bond and so grow with it, are Mn 4.29, As −0.33 μB. r²SCAN searched the magnetic orders from nine collinear starts, and its best with opposed spins was then relaxed in r²SCAN0 too. In r²SCAN0 that lies 180 meV per Mn above parallel spins, give or take 40 on these k-meshes. In r²SCAN itself, the best order with opposed spins lies 74 meV per Mn above parallel spins.", "r²SCAN had relaxed the crystal to 17.36 Å³ per atom.", "Band gap (r²SCAN0): none, so it is a metal."]}, "run_times": {"this_calculation": ["The learned potential PET-OMat, first guess at the structure, which DFT may not use (4 atoms): 8 s on 4 vCPUs (Intel Xeon).", "r²SCAN single point, 12 runs (spin-polarised): from 5 s (4 atoms, 196 k-points) to 21 s (4 atoms, 3,179 k-points) on 4 vCPUs (AMD EPYC), summing to 2.3 min.", "r²SCAN single point, 5 runs (spin-polarised): from 9 s (8 atoms, 616 k-points) to 14 s (16 atoms, 216 k-points, light settings) on 16 vCPUs, summing to 60 s.", "r²SCAN relaxation (4 atoms, 700 k-points, spin-polarised, 6 steps): 12 s on 4 vCPUs (AMD EPYC).", "r²SCAN relaxation, 5 runs (spin-polarised): from 6 s (8 atoms, 280 k-points, 5 steps) to 14 s (8 atoms, 616 k-points, 6 steps) on 16 vCPUs (AMD EPYC), summing to 53 s.", "r²SCAN0 single point, 4 runs (spin-polarised): from 2.2 min (4 atoms, 600 k-points) to 18 min (8 atoms, 300 k-points) on 16 vCPUs (AMD EPYC), summing to 33 min.", "r²SCAN0 relaxation, 2 runs (spin-polarised): 12 min (4 atoms, 600 k-points, 6 steps) and 50 min (8 atoms, 300 k-points, 7 steps) on 16 vCPUs.", "Together these used 26 vCPU-hours."]}}